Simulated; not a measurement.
{"formula": "SrYPt4Si4", "space_group": "P4mm", "property": "plasma frequency and Fermi velocity", "method": {"name": "r²SCAN", "program": "The DFT code and BoltzTraP2 26.3.1", "known_error": "In our tests on 28 metals, its plasma frequencies missed the measured ones by 13% in the median and were mostly too high, most of all in the magnets Fe and FeSn, at 1.7 and 2.6 times the measured."}, "notes": ["BoltzTraP2 interpolated the bands from 720 irreducible k-points. The sums over the Fermi surface are at 300 K, without spin–orbit coupling. The plasma frequency is Drude's, unscreened. All electrons are taken to have one mean free path λ, which isn't calculated. Correlations that make electrons heavier are left out."], "structure": {"cell": {"a": 4.23, "c": 9.909}, "sites": [["Sr", "1a", 0, 0, 0], ["Y", "1b", 0.5, 0.5, 0.4893], ["Pt", "1a", 0, 0, 0.3745], ["Pt", "1b", 0.5, 0.5, 0.1283], ["Pt", "2c", 0.5, 0, 0.7404], ["Si", "1a", 0, 0, 0.6147], ["Si", "1b", 0.5, 0.5, 0.8731], ["Si", "2c", 0.5, 0, 0.2514]], "relaxed_in": "r²SCAN", "starting_structure": "a calculated one, made by putting other elements into a structure from the Materials Project or the Crystallography Open Database and relaxing it with the learned potential PET-OMat"}, "values": {"plasma_frequency_eV": 4.67, "rms_fermi_velocity_1e5_m_per_s": 5.96, "resistivity_times_mean_free_path_1e-16_ohm_m2": 13.9, "lowest_plasma_frequency_eV": 2.04, "highest_plasma_frequency_eV": 5.54, "resistivity_times_mean_free_path_along_best_axis_1e-16_ohm_m2": 9.93, "resistivity_times_mean_free_path_along_worst_axis_1e-16_ohm_m2": 72.3}, "ground_state": {"method": "r²SCAN", "program": "dft", "energy_above_hull_meV_per_atom": 15, "magnetic_order": "none"}, "notes_on_the_results": {"notes": ["The plasma frequency is 5.54 eV in the ab plane and 2.04 along c, with a root mean square of 4.67. On their own k-mesh, these sums have 0.42 states per eV and atom at the Fermi level.", "The resistivity times λ is 9.93 × 10⁻¹⁶ Ω m² in the ab plane and 72.3 along c, with a harmonic mean of 13.9."]}, "run_times": {"this_property": ["r²SCAN single point with band energies (10 atoms, 256 k-points, bands at 50 k-points): 27 s on 4 vCPUs (AMD EPYC).", "r²SCAN single point with band energies, 6 runs (10 atoms, 256 k-points): from 15 s (bands at 288 k-points) to 31 s (bands at 720 k-points) on 16 vCPUs (AMD EPYC), summing to 2.1 min.", "BoltzTraP2, band interpolation and Boltzmann transport, 4 runs (10 atoms, 7 bands): from 5 s (126 irreducible k-points) to 7 s (720 irreducible k-points) on 4 vCPUs (AMD EPYC), summing to 24 s.", "Together these used 37 vCPU-minutes."]}}